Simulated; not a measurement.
{"formula": "W2O3(PO4)2", "space_group": "Pnnm", "property": "refractive index and optical absorption", "method": {"name": "r²SCAN by independent particles, moved to HSE06's gap, without excitons, local fields, phonons or spin–orbit coupling", "program": "dft", "known_error": "In our tests on 54 crystals with direct gaps over 1.2 eV, it missed the refractive index measured below the gap by 3% on average, while Abbe numbers were about a quarter too high, and absorption near the edge was often only half the measured."}, "notes": ["If p, d or f levels of W form a band edge, spin–orbit coupling mixes them, which can brighten a weak or forbidden transition, though not one that parity forbids, and can shrink the spread between polarisations.", "The onsets share the error of HSE06's gap. In our tests on 25 oxides of early transition metals to which it gave 2 to 4 eV, HSE06 missed the measured gap, mostly an edge of absorption, by 0.4 eV on average, and was usually too wide.", "Coordinates of k are in the reciprocal axes of the conventional cell.", "The remaining notes are on the crystal's structure and ground state.", "The gap in r²SCAN is typically 20 to 30% too narrow, by our tests."], "caution": "The crystal's structure or ground state is in some doubt; see the notes after the results.", "values": {"refractive_index_at_long_wavelengths": 1.96, "electronic_permittivity": 3.83, "refractive_index_at_589_nm": 2.02, "refractive_index_at_589_nm_by_polarisation": {"along a": 2.02, "along b": 2.07, "along c": 1.96}, "birefringence_at_long_wavelengths": 0.106, "birefringence_at_589_nm": 0.108, "abbe_number": 22, "onset_of_direct_absorption_at_1_per_μm_eV": 3.92, "onset_above_band_gap_eV": 0.05, "onset_of_direct_absorption_at_10_per_μm_eV": 4.48, "direct_absorption_at_589_nm_per_μm": 0, "efficiency_of_an_ideal_solar_cell_0.5_μm_thick_by_direct_absorption_percent": 0.1}, "structure": {"cell": {"a": 7.652, "b": 7.824, "c": 6.345}, "sites": [["W", "4g", 0.1821, 0.1598, 0], ["P", "4g", 0.3846, 0.7459, 0], ["O", "2a", 0, 0, 0], ["O", "4g", 0.061, 0.3398, 0], ["O", "4g", 0.3314, 0.9299, 0], ["O", "4g", 0.4136, 0.2708, 0], ["O", "8h", 0.1877, 0.1468, 0.3079]], "relaxed_in": "r²SCAN", "starting_structure": "a calculated one from the Materials Project"}, "ground_state": {"method": "r²SCAN", "program": "dft", "energy_above_hull_meV_per_atom": 14, "magnetic_order": "none"}, "notes_on_the_results": {"notes": ["Every transition is moved up by 1.06 eV, which makes the least direct gap 3.92 eV, as in HSE06. The band gap in HSE06 is 3.87 eV, and without phonons nothing is absorbed between the two.", "The transition across r²SCAN's least direct gap, at the zone-boundary point k = (0.5, 0, 0.5), is weak: its Kane energy 2|p|²/m is 0.10 eV, as a mean over polarisations (0.02 along a, 0.16 along b and 0.12 along c). Several states lie at each end, and the Kane energy is summed over those at one end. The first transition at that point whose mean Kane energy is 1 eV or more lies 0.67 eV higher.", "Some polarisation reaches 1 per μm at 3.92 eV, and at 4.20 eV all of them do, a spread of 0.29 eV. By axis, it is first reached at 4.20 eV along a, 3.92 eV along b and 3.93 eV along c.", "Up to 11 eV, the mean ε₂, smoothed by 0.1 eV, has peaks of 3.1 at 4.7 eV, 5.6 at 6.3 eV, 1.9 at 8.3 eV and 1.9 at 9.7 eV.", "The remaining notes are on the crystal's structure and ground state.", "The crystal lies 14 meV per atom above another structure of this formula, one from the Materials Project in space group Pnma."]}, "run_times": {"this_property": ["HSE06 single point with band energies (30 atoms, 36 k-points, bands at 7 k-points): 30 s on 16 vCPUs (AMD EPYC).", "r²SCAN single point with independent-particle optics (30 atoms, 48 k-points, 24-point k-mesh for the optics, 209 bands, k·p interpolation between the k-points): 3.8 min on 4 vCPUs (Intel Xeon).", "r²SCAN single point with independent-particle optics (30 atoms, 48 k-points, 1 k-point for the optics, 66 empty bands): 72 s on 4 vCPUs (Intel Xeon).", "Together these used 28 vCPU-minutes."]}}